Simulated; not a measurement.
{"material": "amorphous SiO₂/largely crystalline HfO₂ with an oxide layer of 75% B and 25% Sm", "family": "dipole layers between amorphous silica and largely crystalline hafnia", "design": {"dopant": "Sm", "codopant": "B", "share": 75}, "added_cations_1e14_per_cm2": {"B": 5.44, "Sm": 1.81}, "method": "Learned potentials made this structure. NEP89 quenched the two films, and PET-MAD relaxed them, and then, with every mass set to 25 u, melted the middle of the stack at 5000 K, held it at 3200 K for 4.5 ps, cooled it to 1400 K in 9 ps and then to 100 K, and relaxed it. r²SCAN in our DFT code at 500 eV (PAW, Γ point, dipole correction) then relaxed it for up to 12 steps, towards 0.12 eV/Å. Atoms tagged 0 stayed where the potentials put them, and those tagged 2 moved as one body. The undoped stacks' and crystalline oxides' values were calculated beforehand in our DFT code, with the same PAW files. A threshold shift is the vacuum step of a blank, which is the same stack with a layer of HfO₂, less this stack's. The learned potential is poor for open 4f shells, so it melted Y in place of Sm, and only the DFT relaxation tells the two apart. There Sm is trivalent, with its 4f electrons held in the core, so their levels are left out of the gap.", "check_against_measurements": "This method missed its check: for six elements, differences between mean shifts were 0.32 V off, where 0.25 was allowed and predicting no change gives 0.44. That supports a large change's direction, and not its size. The other quantities are unchecked. No measured shift was compared for B. No measured shift was compared for Sm.", "limits": "There is no silicon channel, gate metal or fixed charge, and the layer was put at the interface by hand. The potentials have no explicit long-range electrostatics. PET-MAD's energies favour large dipoles more than r²SCAN's do, so it probably exaggerates differences between layers. The slab's free faces can set its gap. The melt's height is fixed by an assumed volume for each oxide, which the added thickness mostly repeats.", "note": "This is one small glass. Its step scatters from glass to glass by 0.6 to 1.2 V, depending on the layer, so only the mean of many is a prediction. A state's shares are as our DFT code divides it among the atoms, and another division would give other shares.", "caution": "Some of these results are doubtful; see the notes after them.", "zero_of_the_shifts": "The blank only adds HfO₂ to HfO₂, which should shift nothing, yet its vacuum step lies 0.26 ± 0.05 V from that of the stack with no layer, for an unknown cause. So the zero of these shifts is unsure by about that much, and those from the blank were mostly more negative than the measured ones. This layer's mean shift is negative from the blank and positive from the stack with no layer, so the calculation doesn't show which way it moves a threshold.", "threshold_shift_of_all_cells_V": {"mean": -0.208, "standard_error": 0.078, "cells": 127, "mean_from_the_stack_with_no_layer": 0.052}, "r2SCAN": {"vacuum_step_hafnia_less_silica_eV": -2.356, "slab_gap_eV": 3.94, "highest_filled_state_shares": {"O": 0.92, "Si": 0.01, "Hf": 0.01, "B": 0.0, "Sm": 0.06}, "lowest_empty_state_shares": {"O": 0.4, "Si": 0.0, "Hf": 0.6, "B": 0.0, "Sm": 0.0}, "threshold_shift_V": 0.433, "largest_force_left_eV_per_angstrom": 0.11, "dopants": {"B": {"effective_coordination_number": 2.98, "oxygen_bond_angstrom": 1.361, "share_of_its_oxygens_on_Si": 0.62, "share_of_its_oxygens_on_Hf": 0.19}, "Sm": {"effective_coordination_number": 4.73, "oxygen_bond_angstrom": 2.277, "share_of_its_oxygens_on_Si": 0.2, "share_of_its_oxygens_on_Hf": 0.7}}, "Si_O_Si_bridges": 40, "oxygens_on_one_Si": 16, "O_O_bonds": 0}, "structure_from_the_learned_potentials": {"cell_angstrom": [10.5, 10.5, 29.0], "elements": "O O O O O Si O Si O O O O Si O Si O Si O Si O O O O Si O Si Si Si O Si O O O Si O Si Si O Si Si O O Si O O Si O Si O O O O O O O Si Si O O O O Si O O O O O O Si O O Si O O O O Hf O Hf Hf Hf Hf O O O O O O O Hf O O O O O O Hf O Hf Hf O O O O O O Hf O O O O Hf O Hf O O O Hf O Hf O O O O Hf O O O O O Hf Hf Hf O O Hf Hf O O Hf O Hf Hf Hf O O O B O O O O B O B Sm O B O Sm B O B O", "tags": "11101000101010011001111111101001000111111101001000110011101000000100001011211122222121222121112122121111212211212121222222112212221211111211211211111111111111111111", "positions_angstrom": [[4.41, 1.477, 10.838], [2.648, 7.602, 9.998], [6.426, 7.786, 12.047], [7.817, 4.798, 8.232], [1.488, 5.468, 10.767], [1.522, 1.25, 6.482], [5.402, 3.393, 7.976], [4.64, 0.647, 6.613], [7.976, 9.843, 11.023], [2.52, 8.545, 5.662], [4.025, 4.657, 9.995], [1.077, 5.396, 6.962], [4.519, 0.301, 9.722], [9.558, 6.74, 8.194], [8.636, 4.002, 7.076], [9.675, 0.857, 9.66], [6.93, 6.286, 11.539], [3.071, 0.876, 6.368], [10.462, 2.067, 8.835], [7.307, 9.313, 15.003], [3.712, 6.073, 12.025], [7.617, 6.66, 10.106], [8.967, 7.609, 16.062], [0.321, 4.375, 10.837], [0.827, 1.601, 13.744], [2.41, 6.684, 11.279], [7.412, 8.09, 16.029], [1.106, 8.886, 6.379], [10.368, 4.327, 12.399], [4.436, 5.568, 5.98], [0.708, 10.421, 5.919], [1.814, 7.694, 12.403], [4.964, 9.688, 5.979], [10.241, 6.297, 6.774], [1.336, 2.779, 5.876], [9.443, 0.031, 11.067], [4.33, 2.179, 12.322], [10.419, 9.246, 11.408], [6.526, 9.356, 11.537], [0.322, 8.26, 12.665], [2.511, 2.44, 15.801], [9.522, 4.966, 10.131], [2.011, 4.146, 6.508], [0.214, 9.1, 14.018], [1.316, 8.785, 8.006], [4.153, 4.334, 8.46], [5.793, 2.075, 13.056], [5.995, 3.208, 6.451], [0.04, 7.7, 5.996], [4.352, 5.691, 7.601], [9.965, 6.913, 12.936], [7.28, 1.05, 14.501], [7.597, 3.036, 6.345], [9.241, 5.176, 6.107], [3.012, 10.193, 9.589], [2.198, 1.418, 14.571], [9.416, 5.41, 13.185], [9.753, 3.099, 7.817], [7.916, 5.584, 12.62], [5.626, 4.54, 5.586], [3.855, 8.33, 7.9], [4.02, 8.399, 6.271], [4.667, 7.1, 5.535], [5.421, 1.825, 5.847], [1.115, 1.322, 8.027], [5.489, 9.638, 10.326], [2.792, 3.655, 7.862], [5.012, 0.698, 8.197], [2.661, 8.774, 8.923], [3.067, 4.83, 5.466], [5.797, 5.18, 11.481], [8.626, 5.834, 9.162], [4.116, 8.186, 17.807], [5.707, 0.462, 19.875], [2.262, 2.117, 23.532], [4.02, 0.32, 17.79], [3.924, 9.457, 19.381], [2.809, 6.902, 15.474], [7.512, 8.514, 23.105], [2.26, 5.928, 22.01], [0.511, 8.515, 23.108], [0.512, 3.264, 23.107], [7.512, 7.041, 21.717], [9.299, 0.449, 19.812], [0.511, 9.766, 21.523], [7.221, 8.588, 17.604], [0.512, 1.793, 21.718], [5.762, 7.369, 23.531], [0.512, 4.516, 21.525], [5.722, 7.065, 18.139], [9.259, 9.808, 23.479], [9.233, 2.625, 14.03], [2.267, 5.228, 19.758], [3.338, 1.416, 13.408], [9.26, 2.117, 23.531], [7.446, 0.892, 18.014], [4.012, 8.514, 23.108], [7.51, 1.792, 21.717], [5.518, 1.647, 18.198], [5.761, 5.928, 22.009], [5.822, 8.454, 19.664], [9.045, 0.197, 15.908], [7.578, 5.902, 17.954], [9.238, 8.442, 19.353], [2.261, 7.368, 23.534], [9.307, 5.708, 19.897], [5.76, 0.679, 22.007], [9.261, 7.367, 23.533], [9.003, 3.235, 19.182], [9.261, 3.051, 16.363], [4.009, 4.514, 21.526], [0.586, 9.546, 19.393], [7.511, 9.765, 21.522], [0.405, 4.371, 19.369], [4.009, 9.764, 21.524], [5.766, 5.754, 19.898], [2.259, 9.809, 23.482], [2.26, 0.679, 22.008], [0.511, 7.042, 21.718], [9.261, 0.679, 22.006], [5.761, 2.118, 23.532], [5.76, 4.56, 23.484], [9.511, 1.11, 12.278], [0.438, 0.325, 17.686], [7.511, 3.264, 23.108], [4.011, 1.792, 21.718], [0.379, 5.648, 17.837], [4.011, 7.04, 21.721], [7.509, 4.515, 21.524], [2.258, 4.559, 23.484], [7.541, 4.57, 19.458], [9.261, 5.928, 22.009], [7.51, 9.74, 19.373], [2.192, 8.332, 19.525], [6.128, 10.245, 12.83], [2.287, 1.477, 17.566], [4.14, 4.419, 19.391], [9.261, 4.557, 23.481], [2.214, 0.4, 19.76], [0.226, 9.528, 15.898], [5.762, 9.81, 23.481], [9.366, 1.737, 17.863], [9.377, 6.959, 17.981], [4.011, 3.263, 23.109], [6.125, 7.125, 15.867], [0.84, 2.708, 18.368], [3.97, 3.719, 12.174], [7.893, 0.036, 15.144], [4.938, 4.502, 14.898], [3.633, 2.729, 18.486], [5.656, 2.589, 16.351], [0.558, 8.293, 17.461], [6.409, 0.939, 13.446], [5.996, 3.284, 19.26], [10.041, 1.791, 13.344], [4.402, 6.53, 14.33], [4.287, 5.572, 17.811], [5.27, 3.532, 15.601], [9.356, 4.854, 14.735], [2.389, 6.844, 17.539], [9.308, 3.504, 15.078], [1.948, 0.095, 15.577], [4.413, 4.844, 11.369], [0.607, 2.974, 10.074]]}, "structure_after_r2SCAN": {"cell_angstrom": [10.5, 10.5, 29.0], "elements": "O O O O O Si O Si O O O O Si O Si O Si O Si O O O O Si O Si Si Si O Si O O O Si O Si Si O Si Si O O Si O O Si O Si O O O O O O O Si Si O O O O Si O O O O O O Si O O Si O O O O Hf O Hf Hf Hf Hf O O O O O O O Hf O O O O O O Hf O Hf Hf O O O O O O Hf O O O O Hf O Hf O O O Hf O Hf O O O O Hf O O O O O Hf Hf Hf O O Hf Hf O O Hf O Hf Hf Hf O O O B O O O O B O B Sm O B O Sm B O B O", "tags": "11101000101010011001111111101001000111111101001000110011101000000100001011211122222121222121112122121111212211212121222222112212221211111211211211111111111111111111", "positions_angstrom": [[4.513, 1.517, 10.738], [2.705, 7.583, 9.952], [6.416, 7.798, 12.063], [7.817, 4.798, 8.232], [1.504, 5.453, 10.56], [1.522, 1.25, 6.482], [5.402, 3.393, 7.976], [4.64, 0.647, 6.613], [7.987, 9.839, 11.042], [2.52, 8.545, 5.662], [4.069, 4.65, 9.984], [1.077, 5.396, 6.962], [4.536, 0.284, 9.696], [9.558, 6.74, 8.194], [8.636, 4.002, 7.076], [9.614, 0.879, 9.607], [6.949, 6.303, 11.515], [3.071, 0.876, 6.368], [10.462, 2.067, 8.835], [7.695, 9.333, 14.636], [3.68, 6.043, 11.938], [7.618, 6.688, 10.088], [9.289, 7.69, 15.812], [0.334, 4.388, 10.777], [0.96, 1.671, 13.551], [2.392, 6.638, 11.177], [7.738, 8.171, 15.733], [1.106, 8.886, 6.379], [10.487, 4.467, 12.361], [4.436, 5.568, 5.98], [0.708, 10.421, 5.919], [1.785, 7.639, 12.286], [4.964, 9.688, 5.979], [10.241, 6.297, 6.774], [1.336, 2.779, 5.876], [9.45, 0.04, 11.001], [4.441, 2.198, 12.214], [10.454, 9.26, 11.224], [6.53, 9.373, 11.527], [0.344, 8.312, 12.504], [2.644, 2.535, 15.566], [9.482, 4.94, 10.141], [2.011, 4.146, 6.508], [0.347, 9.233, 13.799], [1.316, 8.785, 8.006], [4.153, 4.334, 8.46], [5.915, 2.134, 12.936], [5.995, 3.208, 6.451], [0.04, 7.7, 5.996], [4.352, 5.691, 7.601], [9.892, 7.046, 12.828], [7.425, 1.103, 14.353], [7.597, 3.036, 6.345], [9.241, 5.176, 6.107], [3.023, 10.183, 9.613], [2.329, 1.472, 14.372], [9.467, 5.509, 13.103], [9.753, 3.099, 7.817], [7.945, 5.59, 12.574], [5.626, 4.54, 5.586], [3.855, 8.33, 7.9], [4.02, 8.399, 6.271], [4.667, 7.1, 5.535], [5.421, 1.825, 5.847], [1.115, 1.322, 8.027], [5.497, 9.614, 10.311], [2.792, 3.655, 7.862], [5.012, 0.698, 8.197], [2.661, 8.774, 8.923], [3.067, 4.83, 5.466], [5.796, 5.226, 11.512], [8.626, 5.834, 9.162], [4.414, 8.289, 17.528], [5.946, 0.57, 19.581], [2.533, 2.227, 23.233], [4.289, 0.414, 17.485], [4.217, 9.563, 19.081], [3.015, 7.134, 15.162], [7.783, 8.625, 22.806], [2.531, 6.039, 21.711], [0.782, 8.626, 22.809], [0.783, 3.375, 22.808], [7.783, 7.152, 21.418], [9.569, 0.563, 19.541], [0.782, 9.877, 21.224], [7.53, 8.709, 17.293], [0.783, 1.904, 21.418], [6.034, 7.48, 23.232], [0.783, 4.626, 21.226], [6.011, 7.165, 17.827], [9.53, 9.919, 23.179], [9.377, 2.717, 13.89], [2.542, 5.319, 19.436], [3.478, 1.366, 13.245], [9.532, 2.227, 23.232], [7.699, 0.98, 17.752], [4.283, 8.625, 22.809], [7.782, 1.902, 21.418], [5.778, 1.747, 17.885], [6.032, 6.038, 21.71], [6.125, 8.554, 19.37], [9.287, 0.291, 15.661], [7.854, 6.001, 17.671], [9.483, 8.552, 19.121], [2.532, 7.478, 23.234], [9.57, 5.826, 19.613], [6.032, 0.789, 21.708], [9.532, 7.478, 23.234], [9.278, 3.334, 18.974], [9.411, 3.14, 16.214], [4.28, 4.625, 21.227], [0.858, 9.627, 19.119], [7.782, 9.876, 21.222], [0.662, 4.459, 19.085], [4.28, 9.875, 21.225], [6.041, 5.862, 19.606], [2.53, 9.92, 23.182], [2.532, 0.79, 21.709], [0.783, 7.153, 21.419], [9.532, 0.79, 21.707], [6.032, 2.229, 23.233], [6.032, 4.67, 23.184], [9.565, 1.091, 12.229], [0.682, 0.404, 17.438], [7.782, 3.374, 22.809], [4.283, 1.903, 21.419], [0.582, 5.691, 17.54], [4.282, 7.151, 21.422], [7.78, 4.626, 21.225], [2.529, 4.67, 23.185], [7.807, 4.666, 19.164], [9.533, 6.039, 21.709], [7.77, 9.834, 19.081], [2.484, 8.453, 19.268], [6.107, 10.285, 12.797], [2.534, 1.558, 17.335], [4.426, 4.515, 19.087], [9.532, 4.668, 23.182], [2.485, 0.513, 19.463], [0.432, 9.585, 15.679], [6.033, 9.92, 23.182], [9.623, 1.81, 17.666], [9.639, 7.051, 17.748], [4.282, 3.374, 22.81], [6.442, 7.221, 15.613], [1.094, 2.787, 18.127], [4.004, 3.717, 12.139], [8.157, 0.099, 14.884], [5.213, 4.65, 14.64], [3.899, 2.819, 18.213], [5.877, 2.691, 16.054], [0.79, 8.378, 17.277], [6.494, 0.987, 13.351], [6.273, 3.387, 18.934], [10.148, 1.834, 13.225], [4.677, 6.732, 14.005], [4.62, 5.64, 17.497], [5.521, 3.652, 15.309], [9.44, 4.952, 14.642], [2.636, 6.887, 17.251], [9.435, 3.595, 14.938], [2.144, 0.147, 15.358], [4.419, 4.846, 11.346], [0.597, 2.953, 10.085]]}, "notes_on_the_results": {"known_limit": "Where our DFT code holds a lanthanide's 4f shell in the core, it uses pslibrary's PAW files with an added f projector. That projector was set by agreement with VASP, so a repeat in VASP isn't wholly independent. "}, "run_times": ["melt and quench of 2 cells with the learned potential PET-MAD, 64 runs (164 atoms): 2,184 to 7,458 s each on 4 vCPUs (AMD EPYC, Intel Xeon).", "r²SCAN relaxation in our DFT code, 128 runs (164 atoms): 127 to 865 s each on 16 vCPUs (AMD EPYC, Intel Xeon).", "HSE06 single point in our DFT code, 4 runs (164 atoms): 640 to 742 s each on 16 vCPUs (AMD EPYC, Intel Xeon)."]}